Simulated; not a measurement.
{"formula": "C8H4F3N", "space_group": "P2_1/c", "property": "point defect", "of": {"defect": "S on F's site", "site": ["F", "4e", 0.1957, 0.6113, 0.2517]}, "method": {"name": "HSE06 supercell at one k-point, with the atoms held where r²SCAN+rVV10 left them after a search in PBEsol, and corrected for its size", "program": "VASP 6.6.1, with our DFT code for the band gap and the permittivities, and pydefect 0.10.1 for the correction"}, "notes": ["Only the nearest neighbours are listed, so longer bonds may be left out.", "The remaining notes are on the crystal's structure and ground state.", "In a crystal of molecules, the gap in r²SCAN+rVV10 was typically 35 to 45% narrower than by G₀W₀ in our tests."], "caution": "Some of these results are doubtful; see the notes after them.", "structure": {"cell": {"a": 7.926, "b": 5.893, "c": 15.403, "beta": 109.05}, "sites": [["C", "4e", 0.1589, 0.2392, 0.071], ["C", "4e", 0.1654, 0.1869, 0.4162], ["C", "4e", 0.2034, 0.1166, 0.5075], ["C", "4e", 0.2115, 0.0487, 0.3549], ["C", "4e", 0.2838, 0.5937, 0.037], ["C", "4e", 0.2931, 0.6593, 0.8847], ["C", "4e", 0.3274, 0.7315, 0.9747], ["C", "4e", 0.3415, 0.6936, 0.317], ["H", "4e", 0.0982, 0.1528, 0.894], ["H", "4e", 0.1837, 0.1012, 0.2842], ["H", "4e", 0.3106, 0.6482, 0.1074], ["H", "4e", 0.3877, 0.6049, 0.4966], ["N", "4e", 0.1241, 0.1209, 0.1226], ["F", "4e", 0.1957, 0.6113, 0.2517], ["F", "4e", 0.4359, 0.6915, 0.7728], ["F", "4e", 0.4404, 0.5131, 0.3572]], "relaxed_in": "r²SCAN+rVV10", "starting_structure": "a measured one from the Crystallography Open Database"}, "values": {"host_band_gap_eV": 4.77, "stable_charges": [1, 0, -1], "transition_levels": [{"charges": "+1/0", "above_valence_band_eV": 1.41, "below_conduction_band_eV": 3.35}, {"charges": "0/-1", "above_valence_band_eV": 2.87, "below_conduction_band_eV": 1.9}]}, "ground_state": {"method": "r²SCAN+rVV10", "program": "our DFT code", "energy_above_hull_meV_per_atom": 314, "magnetic_order": "none"}, "notes_on_the_results": {"notes": ["Charges from +1 to −1 were calculated, in a supercell of 128 atoms whose images lie 9.9 Å apart. There, at one mean-value k-point, away from Γ, VASP relaxed twelve defect structures with PBEsol, and then, with r²SCAN+rVV10, the best at each charge that the defect held. A relaxation stops, often at its first step in the second functional, once it is predicted to gain under 4 meV more in the first or 8 meV in the second, and that gain is counted. One that runs out of steps may have up to 50 meV left. The size correction (after Kumagai and Oba) uses a static permittivity of 2.7 to 3.2 by axis. Of three sites it is on the one that is lowest at a charge of −1, by 0.12 and 0.26 eV in PBEsol. Its other charges were started only there, and on another site its levels may differ.", "VASP then ran HSE06 on three of the defect's structures and on the perfect cell, with the atoms held. Those are the states that were stable in r²SCAN or might become so, and the hybrid hasn't tested any other charge. The valence-band top is the perfect cell's highest level, moved by r²SCAN's step from its k-point to the true top, and the gap of 4.8 eV is HSE06's by our DFT code.", "As the Fermi level rises through the gap, the defect's charge goes from +1 to 0, then −1. (+1/0) lies 1.41 eV above the valence-band top and 3.35 eV below the conduction-band bottom. (0/−1) lies 2.87 eV above the valence-band top and 1.90 eV below the conduction-band bottom.", "Counting from the valence-band top, the study from r²SCAN+rVV10's energies, in the same gap, has (+1/0) at 1.27 eV; (0/−1) at 2.76 eV.", "At a charge of −1, it has 1 C at 1.72 Å, where F had 1 C at 1.35 Å, and lies 0.3 Å off the site. At a charge of 0, with one unpaired electron and 74% of the atoms' spin on one S, it has 1 C at 1.76 Å, where F had 1 C at 1.35 Å, and lies 0.3 Å off the site. At a charge of +1, it has 1 N at 1.61 Å and 1 C at 1.88 Å, where F had 1 C at 1.35 Å, and lies 0.9 Å off the site, and one N atom has moved 2.1 Å towards the defect's site.", "At a charge of +1, HSE06 leaves a force of 0.7 eV/Å, net of any in the perfect cell, on an atom, so that state might gain up to some tenths of an eV by relaxing.", "HSE06 often makes so wide a gap too narrow, by a few tenths of an eV or, in the widest, by over 2 eV, so levels may lie further from one edge or both than is given, and one just inside the true gap may be missed.", "The remaining notes are on the crystal's structure and ground state.", "Its volume ends 7% smaller than in the measured structure from which it began. The calculation leaves out thermal and zero-point expansion."], "on_the_method": {"known_error": "Only two deep acceptors' levels were checked, which were 0.06 and 0.13 eV deeper than measured."}}, "run_times": {"this_property": ["Our DFT code, r²SCAN single point, 2 runs (64 atoms): 9 s (18 k-points) and 19 s (60 k-points) on 16 vCPUs (AMD EPYC).", "Our DFT code, r²SCAN single point with band energies, 4 runs (64 atoms): from 13 s (32 k-points, bands at 4 k-points) to 37 s (18 k-points, bands at 89 k-points) on 16 vCPUs (AMD EPYC), summing to 1.7 min.", "Our DFT code, HSE06 single point with band energies (64 atoms, 8 k-points, bands at 2 k-points): 3.9 min on 16 vCPUs (AMD EPYC).", "Our DFT code, r²SCAN DFPT Γ-point phonons, permittivity and Born charges with their ground state (64 atoms, 18 k-points, further k-points of its own for the field's response): 2.9 min on 16 vCPUs (AMD EPYC).", "pydefect, finite-size charge corrections, 14 runs: 2 to 3 s each on 4 vCPUs (AMD EPYC), summing to 36 s.", "Its runs, timed or not, include those on the perfect crystal, and the semilocal search for the defect's structures."]}}